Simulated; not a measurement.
{"formula": "ErAgSn", "space_group": "P-62m", "property": "optical response and colour of a metal", "method": {"name": "r²SCAN", "program": "our DFT code", "known_error": "In our tests on 21 metals, its reflectance near 633 nm missed the measured one by 4 percentage points in the median, but by 19 to 28 in copper, TiN and AuAl₂, and in an earlier test by 38 in VN."}, "notes": ["The spectrum is that of independent particles, without local fields or spin–orbit coupling. The free electrons' damping isn't calculated, but taken as 0.1 eV. The transitions between bands are smeared by 0.1 eV, and their lifetimes, which would smooth peaks and dips, are left out.", "A reflectance is a flat surface's at normal incidence, and the colour is that of its mirror reflection in daylight. They and ε are means over polarisations. The film is free-standing and has that mean ε, and the sunlight is AM1.5G. The sphere is far smaller than the wavelength, and a value for a range is a mean over photon energy. The dip is the lowest clear local minimum from 390 to 750 nm, and its place is only rough.", "r²SCAN puts the filled d bands of Ag too high, so any transitions from them begin too low, in a true metal by some tenths of an eV. The 4f electrons of Er are held in the core, so every transition from or to them is missing.", "The lowest plasmon is taken as the first energy at which ε₁ rises through zero with an ε₂ under 2, or under 5 if that zero is sharp. The strongest peak of energy loss can lie far higher. Over 8 eV ε₁ often grazes zero, so the plasmon can be many eV wide, and another zero could have counted. Its energy hasn't been tested against measurement.", "The remaining notes are on the crystal's structure and ground state.", "A real form can lie above another if it is made at high pressure or temperature. DFT can also misrank two forms, as r²SCAN puts rutile above anatase, and hcp Co above bcc.", "Er is calculated as trivalent, with its 4f electrons held in the core, so their moment and levels are left out. Its PAW file is pslibrary's, regenerated with an added f projector that was set by agreement with VASP.", "The ground state's values with spin–orbit coupling are our DFT code's without it, plus the changes that VASP finds in r²SCAN, since our DFT code can't add it with our PAW files that hold 4f electrons in the core."], "structure": {"cell": {"a": 7.331, "c": 4.442}, "sites": [["Er", "3f", 0.4287, 0, 0], ["Ag", "3g", 0.753, 0, 0.5], ["Sn", "1a", 0, 0, 0], ["Sn", "2d", "1/3", "2/3", 0.5]], "relaxed_in": "r²SCAN", "starting_structure": "a calculated one from the Materials Project"}, "values": {"unscreened_plasma_energy_of_free_electrons_eV": 1.69, "least_unscreened_plasma_energy_over_polarisations_eV": 1.37, "polarisation_of_plasmon_and_onset": "along c", "lowest_plasmon_eV": 13.55, "interband_onset_eV": null, "reflectance_percent": {"450 nm": 51, "550 nm": 50, "633 nm": 48, "650 nm": 48}, "permittivity_at_633_nm": {"ε1": 9.7, "ε2": 19}, "dip_in_reflectance": {"wavelength_nm": 620, "reflectance_percent": 48}, "interband_ε2": {"0.5 eV": 18, "0.75 eV": 16, "1 eV": 19, "1.25 eV": 24, "1.5 eV": 23, "2 eV": 19, "3 eV": 19, "5 eV": 7.2}, "colour_CIELAB": {"L*": 76, "a*": -2, "b*": -1, "C*": 3}, "sunlight_absorbed_by_an_opaque_piece_percent": 50, "daylight_through_a_10_nm_film_percent": 21, "width_of_hyperbolic_range_eV": 0.0, "absorption_of_a_small_sphere_in_water_um2_per_um3": {"400 to 700 nm": 11, "700 to 1350 nm": 3.9}, "mean_interband_ε2_from_800_to_2500_nm": 20}, "ground_state": {"method": "r²SCAN", "program": "our DFT code", "energy_above_hull_meV_per_atom": 21, "magnetic_order_without_4f_moments": "none"}, "notes_on_the_results": {"notes": ["The free electrons' plasma energy is 1.69 eV (1.4 across c and 2.2 along c). The plasmon is given for light polarised along c, where the crystal conducts best. That polarisation's ε₁ first rises through zero at 0.32 eV, but with an ε₂ of 38 that is too damped to count as a plasmon. The lowest zero that is sharp, or has little loss, is the plasmon at 13.55 eV.", "Up to 8 eV, the mean ε₂ of the transitions between bands has local peaks of 24 at 1.4 eV and 23 at 2.3 eV. For light polarised along c, the ε₂ of the transitions between bands is already over 1 at 0.3 eV, the lowest energy that is looked at, so no onset is given. A clear window, in which it stays under 1 just above the plasmon, is looked for only where the plasmon lies under 5 eV.", "At 633 nm, depending on the polarisation, it reflects 49% across c and 45% along c, a contrast of 5 points by the unrounded values.", "The absorption of a small sphere of it in water has no strong, clear peak between 0.5 and 5 eV, but rises to 72 μm² per μm³ by 5 eV. The sphere's plasmon needs ε₁ near −3.5 and a small ε₂.", "From 2.94 eV to 3.78 eV, ε₁ is negative for one polarisation and positive for another. But to count as hyperbolic it has to be larger in size than ε₂ in both, and no such range is 0.05 eV wide. Within that stretch it comes nearest at 3.56 eV, where ε is −2.6 + 11i across c and 2.2 + 13i along c.", "The remaining notes are on the crystal's structure and ground state.", "The crystal lies 21 meV per atom above another structure of this formula, one from the Materials Project in space group P6_3mc."]}, "run_times": {"this_property": ["Our DFT code, r²SCAN single point with independent-particle optics (9 atoms, 360 k-points, 74 empty bands, k·p interpolation between the k-points): 44 min on 4 vCPUs (AMD EPYC)."]}}